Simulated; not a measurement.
{"formula": "Zr3N4", "space_group": "Fd-3m", "property": "lattice thermal conductivity", "of": {"temperature_K": 300}, "method": {"name": "the phonons' Boltzmann equation with three-phonon, four-phonon and isotope scattering, and wave-like tunnelling between branches, on forces from r²SCAN", "program": "The DFT code, phono3py 4.13 and FourPhonon 1.3, with our own scripts for the force constants", "known_error": "In our test of r²SCAN near 300 K on 44 crystals that are bonded in three dimensions, it lay typically 13% above single crystals' measured values and 50% above polycrystals', and one in ten was off by a factor of 2."}, "notes": ["The conductivity is a mean over directions, for the perfect lattice as it is at 0 K, whether or not that survives to this temperature.", "The force constants were fitted to the forces in 44 randomly displaced supercells, with Born charges found by perturbation theory with r²SCAN.", "The strongest bonds set the cubic forces' share, which says little of a loosely held atom.", "The carriers' medians are weighted by the heat that each mode carries, and that of the free path needn't be the product of the other two. These medians follow whichever modes still carry the heat, so more scattering can raise them.", "Branches are counted from the lowest at each wavevector.", "The phonons' mesh has 729 wavevectors, and a listed mode's share of the heat is that of all its equivalent wavevectors together. The modes nearest Γ also stand for the longer waves that the mesh misses, so their shares, and those of the lowest frequencies, depend on the mesh.", "Tunnelling between branches is in the conductivity, and is left out of the shares of the heat and of the medians.", "An element's sites are numbered in the order in which the structure lists them.", "Wavevectors q are in the reciprocal axes of the conventional cell."], "caution": "The crystal's structure or ground state is in some doubt; see the notes after the results.", "values": {"conductivity_W_per_m_K": 9.1, "isotopically_pure_conductivity_W_per_m_K": 9.2, "conductivity_in_100_nm_grains_W_per_m_K": 5.2, "frequency_below_which_heat_is_carried_in_100_nm_grains_cm-1": {"50%": 103, "90%": 280}, "percent_of_heat_by_the_lowest_three_branches_in_100_nm_grains": 52, "lattice_thermal_diffusivity_mm2_per_s": 3.9, "isochoric_heat_capacity_MJ_per_m3_K": 2.33, "heat_carriers": {"median_free_path_nm": 65, "median_speed_km_per_s": 3.9, "median_lifetime_ps": 19, "percent_of_heat_capacity_that_carries_half_the_heat": 0.48}, "frequency_below_which_heat_is_carried_cm-1": {"50%": 58, "90%": 204}, "percent_of_heat_by_frequency_cm-1": {"0 to 50": 26, "50 to 100": 42, "100 to 150": 18, "150 to 200": 4, "200 to 250": 3, "250 to 300": 2, "over 300": 5}, "percent_of_heat_by_branch": {"1": 21, "2": 24, "3": 25, "4": 3, "5": 1, "6": 12, "7 to 42": 14}, "modes_that_carry_the_most_heat": [{"branch": 3, "at": "q = (1/9, 1/9, 1/9)", "equivalent_wavevectors": 8, "frequency_cm-1": 56, "speed_km_per_s": 7.8, "lifetime_ps": 45, "percent_of_heat": 14.0}, {"branch": 3, "at": "q = (2/9, 0, 0)", "equivalent_wavevectors": 6, "frequency_cm-1": 59, "speed_km_per_s": 7.2, "lifetime_ps": 33, "percent_of_heat": 6.1}, {"branch": 2, "at": "q = (1/9, 1/9, 1/9)", "equivalent_wavevectors": 8, "frequency_cm-1": 26, "speed_km_per_s": 3.5, "lifetime_ps": 83, "percent_of_heat": 5.3}, {"branch": 1, "at": "q = (1/9, 1/9, 1/9)", "equivalent_wavevectors": 8, "frequency_cm-1": 26, "speed_km_per_s": 3.5, "lifetime_ps": 83, "percent_of_heat": 5.3}, {"branch": 2, "at": "q = (2/9, 2/9, 0)", "equivalent_wavevectors": 12, "frequency_cm-1": 50, "speed_km_per_s": 4.2, "lifetime_ps": 42, "percent_of_heat": 4.4}, {"branch": 2, "at": "q = (2/9, 0, 0)", "equivalent_wavevectors": 6, "frequency_cm-1": 35, "speed_km_per_s": 4.1, "lifetime_ps": 67, "percent_of_heat": 4.1}, {"branch": 1, "at": "q = (2/9, 0, 0)", "equivalent_wavevectors": 6, "frequency_cm-1": 35, "speed_km_per_s": 4.1, "lifetime_ps": 67, "percent_of_heat": 4.1}, {"branch": 1, "at": "q = (1/3, 1/9, 1/9)", "equivalent_wavevectors": 24, "frequency_cm-1": 52, "speed_km_per_s": 3.9, "lifetime_ps": 24, "percent_of_heat": 4.0}], "heat_capacity_weighted_anharmonic_linewidth_percent_of_frequency": 3.1, "cubic_forces_at_classical_thermal_displacements_percent_of_harmonic": 13, "four_phonon_percent_of_heat_carrying_phonons_scattering": 7, "tunnelling_percent_of_conductivity": 7}, "structure": {"origin_choice": 2, "cell": {"a": 9.138}, "sites": [["Zr", "8a", 0.125, 0.125, 0.125], ["Zr", "16d", 0.5, 0.5, 0.5], ["N", "32e", 0.2579, 0.2579, 0.2579]], "relaxed_in": "r²SCAN", "starting_structure": "a calculated one from the Materials Project"}, "ground_state": {"method": "r²SCAN", "program": "dft", "energy_above_hull_meV_per_atom": 43, "magnetic_order": "none"}, "notes_on_the_results": {"notes": ["The conductivity would be 7% higher without four-phonon scattering, and unchanged in the relaxation-time approximation.", "Our own correction for the longest sound waves, which phono3py's mesh samples poorly, gives 16% of the conductivity.", "The grains' walls are taken to scatter every phonon. The conductivity in grains includes 0.63 W/(m K) of tunnelling, which was calculated again with the walls' scattering added to the modes' widths.", "Tunnelling isn't calculated again for the mean values without four-phonon scattering and with one isotope of each element, but is held at 0.66 W/(m K).", "By the fitted force constants, the lowest optical mode at Γ is 80 cm⁻¹, with 99% of its kinetic energy on Zr (99% on Zr2); and the lowest mode of the waves that double the cell, at L, is 77 cm⁻¹, moving the atoms mostly across the wavevector, with 99% of its kinetic energy on Zr (99% on Zr2). A mode can be low because its atoms are heavy, so these shares needn't show which atom is held most loosely.", "A separate calculation of its harmonic spectrum, by frozen waves, found no imaginary mode at its own wavevectors.", "The remaining notes are on the crystal's structure and ground state.", "The crystal lies 43 meV per atom above another structure of this formula, one from the Materials Project in space group Pnma.", "At its size, the gap in r²SCAN is typically 20 to 40% too narrow, by our tests, and can be under half the real one."]}, "run_times": {"this_property": ["Drawing of randomly displaced supercells: 1 s on 4 vCPUs (AMD EPYC).", "r²SCAN single point, 48 runs: from 6 s (42 atoms, 12 k-points) to 21 s (70 atoms, 2×2×2 k-mesh) on 16 vCPUs (AMD EPYC), summing to 10 min.", "r²SCAN DFPT permittivity and Born charges with their ground state (14 atoms, 5×5×5 k-mesh, further k-points of its own for the field's response): 14 s on 16 vCPUs (AMD EPYC).", "phono3py and FourPhonon, phonon Boltzmann transport with three-phonon scattering and randomly sampled four-phonon processes, after a fit of force constants to given forces (14 atoms, 729 three-phonon q-points): 2.0 min on 16 vCPUs (AMD EPYC).", "Together these used 3.3 vCPU-hours."]}}